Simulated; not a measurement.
{"formula": "La2BiNiO6", "space_group": "P2_1/c", "property": "orbital make-up of the electronic states", "method": {"name": "r²SCAN+U (U = 2.4 eV on Ni), with Löwdin's projections of the states", "program": "our DFT code", "known_error": "In our tests on eleven compounds of Cr to Ni, VASP's U, which acts on other orbitals than our DFT code's, gave the d states 1 to 9 points more of the valence edge, in one made the lowest empty state another band's, and moved the d states' centre up by up to 0.4 eV and the anion's p down by up to 0.6 in the five where those were compared, while another choice of orbitals often changes a share by 10 to 60% of itself."}, "notes": ["Our DFT code projects the states on free atoms' orbitals, made orthogonal by Löwdin's method, and our own script averages over energy, so counts and shares are approximate.", "A shell's centre is the mean energy of the middle 80% of its filled states, over all its element's atoms, and its marks are the means around their 10% and 90% points. Its count includes its share of the bonds, so a formally empty shell has one too.", "What a shell has below the lowest energy that is counted, as in the 2s bands of N, O and F, is left out, so its count can be short.", "Energies are from the Fermi level, and states are counted down to −12 eV, or −17 for Bi 6s. A shell may have gaps between its marks, so its centre is a mean and needn't be a level. Weight in a distant band can pull a mark far out, and the centre too.", "The U lowers the filled states of the shell that it acts on and raises the empty ones, so these figures depend on its size.", "Densities of states are of both spins, and are converged to about 5%, except beside narrow peaks and in dips. Those at the Fermi level are averaged over about 0.1 eV, so beside a steep edge they take in its tail.", "The rest of the states lies in shells that aren't named, such as most elements' outer s, or in no orbital, as between the atoms. Most metals' empty p shells aren't projected on, so their neighbours' counts and shares take in part of that weight.", "The d shell of La is wide enough to take in part of the neighbours' states, so its weight in the filled states and at the Fermi level can be too high.", "The f shell of La is empty in the free atom, so its count is mixed in from other states, and its weight in the filled states and at the Fermi level depends much on the projection.", "These states are calculated without spin–orbit coupling, which would split Bi 6p.", "The remaining notes are on the crystal's structure and ground state.", "r²SCAN+U can choose the wrong magnetic order, or give one to a crystal that really has none."], "caution": "The crystal's structure or ground state is in some doubt; see the notes after the results.", "values": {"filled_shells": {"La 5d": {"electrons_per_atom": 1.1, "centre_eV": -3.73, "lower_mark_eV": -5.8, "upper_mark_eV": -2.2}, "La 4f": {"electrons_per_atom": 0.2, "centre_eV": -2.86, "lower_mark_eV": -4.8, "upper_mark_eV": -1.7}, "Bi 6s": {"electrons_per_atom": 1.4, "centre_eV": -8.9, "lower_mark_eV": -10.5, "upper_mark_eV": -0.4}, "Bi 6p": {"electrons_per_atom": 1.2, "centre_eV": -4.99, "lower_mark_eV": -6.0, "upper_mark_eV": -2.9}, "Ni 3d": {"electrons_per_atom": 8.2, "centre_eV": -3.44, "lower_mark_eV": -5.6, "upper_mark_eV": -1.7}, "O 2p": {"electrons_per_atom": 4.9, "centre_eV": -3.21, "lower_mark_eV": -5.4, "upper_mark_eV": -1.7}}, "states_at_the_fermi_level_per_eV_per_atom": 0.074, "mean_states_per_eV_per_atom_in_ranges_from_the_fermi_level": {"−1.5 to 0 eV": 0.16, "−0.3 to 0 eV": 0.29, "0 to 0.3 eV": 0.048, "0 to 1.5 eV": 0.067}, "shares_at_the_fermi_level_percent": {"O 2p": 63, "Bi 6s": 23, "Ni 3d": 4, "La 5d": 2, "La 4f": 1, "the rest": 7}, "states_at_the_fermi_level_per_eV_per_atom_of_its_element": {"La 5d": 0.008, "La 4f": 0.006, "Bi 6s": 0.17, "Bi 6p": 0.001, "Ni 3d": 0.031, "O 2p": 0.078}}, "structure": {"cell": {"a": 5.712, "b": 5.952, "c": 9.93, "beta": 124.21}, "sites": [["La", "4e", 0.2681, 0.0572, 0.7509], ["Bi", "2a", 0, 0, 0], ["Ni", "2d", 0.5, 0, 0.5], ["O", "4e", 0.1491, 0.0422, 0.2607], ["O", "4e", 0.2635, 0.6916, 0.0576], ["O", "4e", 0.3724, 0.2067, 0.0591]], "relaxed_in": "r²SCAN+U (U = 2.4 eV on Ni)", "starting_structure": "a calculated one from the Alexandria database"}, "ground_state": {"method": "r²SCAN+U", "program": "our DFT code", "energy_above_hull_meV_per_atom": 100, "magnetic_order": "ferromagnetic"}, "notes_on_the_results": {"notes": ["Within 1.5 eV of the Fermi level the density of states, per eV and atom and averaged over about 0.1 eV, is highest (0.50) at the lower end of that range. Within 1.5 eV of the Fermi level it is lowest (0.000) at the upper end of that range.", "The remaining notes are on the crystal's structure and ground state.", "The electrons with a U may settle in several states, and this is the lowest that a search found in this cell.", "The crystal comes out as a metal with its U, which suits insulators: a U favours moments, and an order of charges or orbitals that would open a gap can be missed."]}, "run_times": {"this_property": ["Our DFT code, r²SCAN+U single point with density of states (20 atoms, 180 k-points, 1,056-point k-mesh for the density of states, spin-polarised): 4.5 min on 16 vCPUs (AMD EPYC)."]}}